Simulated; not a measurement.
{"formula": "CrFePd14", "space_group": "P4/mmm", "property": "orbital make-up of the electronic states", "method": {"name": "r²SCAN, with Löwdin's projections of the states", "program": "our DFT code", "known_error": "In our tests on 61 crystals, our DFT code and VASP agreed within 0.05 eV on a centre and 1 point on a share nine times in ten, but another choice of orbitals often changes a share by 10 to 60% of itself, and typically moves a centre by 0.1 eV, or by 0.3 for an early metal's d and 0.7 for a metal's p."}, "notes": ["Our DFT code projects the states on free atoms' orbitals, made orthogonal by Löwdin's method, and our own script averages over energy, so counts and shares are approximate.", "A shell's centre is the mean energy of the middle 80% of its filled states, over all its element's atoms, and its marks are the means around their 10% and 90% points. Its count includes its share of the bonds, so a formally empty shell has one too.", "Energies are from the Fermi level, and states are counted down to −12 eV, or −17 for Cr 3d. A shell may have gaps between its marks, so its centre is a mean and needn't be a level. Weight in a distant band can pull a mark far out, and the centre too.", "Densities of states are of both spins, and are converged to about 5%, except beside narrow peaks and in dips. Those at the Fermi level are averaged over about 0.1 eV, so beside a steep edge they take in its tail.", "The rest of the states lies in shells that aren't named, such as most elements' outer s, or in no orbital, as between the atoms. Most metals' empty p shells aren't projected on, so their neighbours' counts and shares take in part of that weight.", "The remaining notes are on the crystal's structure and ground state.", "r²SCAN puts the magnetic metals Cr, Fe and Co too low in energy beside many of their compounds, so one that has been made can seem unstable, most of all where that element is among its competing phases.", "r²SCAN can give a metal moments that are too large, or that the real one lacks, and can choose the wrong order."], "structure": {"cell": {"a": 5.521, "c": 7.741}, "sites": [["Cr", "1a", 0, 0, 0], ["Fe", "1c", 0.5, 0.5, 0], ["Pd", "1b", 0, 0, 0.5], ["Pd", "1d", 0.5, 0.5, 0.5], ["Pd", "2e", 0, 0.5, 0.5], ["Pd", "2f", 0, 0.5, 0], ["Pd", "8r", 0.251, 0.251, 0.2429]], "relaxed_in": "r²SCAN", "starting_structure": "a calculated one from the Alexandria database"}, "values": {"filled_shells": {"Cr 3d": {"electrons_per_atom": 4.8, "centre_eV": -2.02, "lower_mark_eV": -4.5, "upper_mark_eV": -0.3}, "Fe 3d": {"electrons_per_atom": 6.3, "centre_eV": -4.15, "lower_mark_eV": -5.5, "upper_mark_eV": -1.3}, "Pd 4d": {"electrons_per_atom": 9.3, "centre_eV": -2.68, "lower_mark_eV": -4.7, "upper_mark_eV": -0.6}}, "states_at_the_fermi_level_per_eV_per_atom": 1.07, "mean_states_per_eV_per_atom_in_ranges_from_the_fermi_level": {"−1.5 to 0 eV": 1.58, "−0.3 to 0 eV": 1.28, "0 to 0.3 eV": 0.86, "0 to 1.5 eV": 0.57}, "shares_at_the_fermi_level_percent": {"Pd 4d": 82, "Cr 3d": 9, "Fe 3d": 2, "the rest": 7}, "states_at_the_fermi_level_per_eV_per_atom_of_its_element": {"Cr 3d": 1.52, "Fe 3d": 0.3, "Pd 4d": 1.01}}, "ground_state": {"method": "r²SCAN", "program": "our DFT code", "energy_above_hull_meV_per_atom": 12, "magnetic_order": "ferrimagnetic"}, "notes_on_the_results": {"notes": ["Within 1.5 eV of the Fermi level the density of states, per eV and atom and averaged over about 0.1 eV, is highest (1.96) at the lower end of that range. Within 1.5 eV of the Fermi level it is lowest (0.25) at the upper end of that range."]}, "run_times": {"this_property": ["Our DFT code, r²SCAN single point with density of states (16 atoms, 245 k-points, 1,296-point k-mesh for the density of states, spin-polarised): 2.4 min on 16 vCPUs (Intel Xeon)."]}}